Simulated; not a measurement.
{"formula": "IrSbTe", "space_group": "P2_13", "property": "point defect", "of": {"defect": "interstitial H"}, "method": {"name": "DD-RSH-CAM supercell at one k-point, with the atoms held where r²SCAN left them after a search in PBEsol, and corrected for its size", "program": "VASP 6.6.1, with our DFT code for the band gap and the permittivities, and pydefect 0.10.1 for the correction", "known_error": "Hydrogen's levels were 0.13 eV from measured ones on average in eight semiconductors."}, "notes": ["This method can miss carriers that trap themselves on low-spin Co in its oxides, so it may miss one on Ir here, and a shallow level may in truth be deep.", "Only its likeliest places were calculated, so a lower one may have been missed. Only the nearest neighbours are listed, so longer bonds may be left out.", "A shallow level's depth isn't the hybrid's own, since the model takes its mass and permittivity from the study in r²SCAN."], "caution": "Some of these results are doubtful; see the notes after them.", "structure": {"cell": {"a": 6.448}, "sites": [["Ir", "4a", 0.0021, 0.0021, 0.0021], ["Sb", "4a", 0.6268, 0.6268, 0.6268], ["Te", "4a", 0.3749, 0.3749, 0.3749]], "relaxed_in": "r²SCAN", "starting_structure": "a calculated one from the Materials Project"}, "values": {"host_band_gap_eV": 1.04, "stable_charges": [1, 0], "transition_levels": [{"charges": "+1/0", "above_valence_band_eV": 1.01, "below_conduction_band_eV": 0.03, "kind": "shallow donor"}]}, "ground_state": {"method": "r²SCAN", "program": "our DFT code", "energy_above_hull_meV_per_atom": 0, "magnetic_order": "none"}, "notes_on_the_results": {"notes": ["Charges from +1 to −1 were calculated, in a supercell of 48 atoms whose images lie 11.2 Å apart. There, at one mean-value k-point, away from Γ, VASP relaxed 13 defect structures with PBEsol, and then, with r²SCAN, the best at each charge that the defect held. A relaxation stops, often at its first step in the second functional, once it is predicted to gain under 4 meV more in the first or 8 meV in the second, and that gain is counted. One that runs out of steps may have up to 50 meV left. The size correction (after Kumagai and Oba) uses a static permittivity of 23.", "VASP then ran DD-RSH-CAM on four of the defect's structures and on the perfect cell, with the atoms held. Those are the states that were stable in r²SCAN or might become so, and the hybrid hasn't tested any other charge. The valence-band top is the perfect cell's highest level, moved by r²SCAN's step from its k-point to the true top, and the gap of 1.0 eV is DD-RSH-CAM's by our DFT code. These values leave out spin–orbit coupling, which narrows the ground state's gap by 0.03 eV. DD-RSH-CAM's share of exact exchange falls from 100% at short range to 6% at long range, which is the inverse of the crystal's electronic permittivity, and is half way between at 0.4 Å. Where a band edge is made of d levels whose shell isn't full, DD-RSH-CAM's gap can be far too wide: by 1 to 3 eV in the monoxides from MnO to NiO (Liu et al., 2020, J. Phys.: Condens. Matter 32, 015502). In our tests it is 0.7 eV too wide in TiO₂, whose shell is empty, and in LiCoO₂, whose cobalt has no moment, it is 6.5 eV where HSE06 gives 4.2.", "As the Fermi level rises through the gap, the defect's charge goes from +1 to 0. (+1/0) is shallow: no deeper state of its electron was found, and a hydrogen-like model with a calculated band mass of 1.1 free-electron masses binds it by roughly 0.028 eV. No negative state was found to be stable in the gap (though the crossing (+1/−1) lies only 0.05 eV inside the conduction band).", "Counting from the valence-band top, the study from r²SCAN's energies, in HSE06's gap of 1.3 eV, has (+1/0) shallow, about 0.028 eV from the conduction-band bottom by a hydrogen-like model.", "At a charge of +1, it has 1 Ir at 1.59 Å.", "These further numbers aren't settled. Another state at a charge of 0 isn't counted, since some of the charge is in a band. If it is counted, then by DD-RSH-CAM's own states, at +1, 0 and −1, (+1/0) lies 0.03 eV inside the conduction band. The energy of so spread an electron depends on the cell. At its one k-point, the perfect crystal's lowest empty level lies 0.24 eV above the conduction-band bottom, and the electron gains up to 0.11 eV by exchange with itself.", "Another form of this crystal is 4 meV per atom lower, so this one may be unstable to a distortion that this supercell can't hold.", "The remaining notes are on the crystal's structure and ground state.", "Without spin–orbit coupling, a narrow gap in r²SCAN of a compound of Sb, Te, Hg or Tl can be too wide as well as too narrow."]}, "run_times": {"this_property": ["Our DFT code, r²SCAN DFPT permittivity and Born charges with their ground state (12 atoms, 5×5×5 k-mesh, further k-points of its own for the field's response): 26 s on 16 vCPUs (AMD EPYC).", "Our DFT code, RPA@r²SCAN dielectric matrix at one q-point with its ground state (12 atoms, 4 k-points, 1,118 empty bands, 150 eV screening cutoff): 27 s on 16 vCPUs (AMD EPYC).", "Our DFT code, DD-RSH-CAM single point (12 atoms, 54 k-points): 61 s on 16 vCPUs (AMD EPYC).", "Our DFT code, DD-RSH-CAM's screened stand-in single point with band energies (12 atoms, 54 k-points, bands at 3 k-points): 1.9 min on 16 vCPUs (AMD EPYC).", "Our DFT code, r²SCAN single point (12 atoms, 32 k-points): 9 s on 4 vCPUs (AMD EPYC).", "Our DFT code, HSE06 single point with band energies (12 atoms, 54 k-points, bands at 3 k-points): 92 s on 16 vCPUs (AMD EPYC).", "Our DFT code, r²SCAN single point with band energies (12 atoms, 5×5×5 k-mesh, bands at 4 k-points): 13 s on 4 vCPUs (AMD EPYC).", "Our DFT code, r²SCAN DFPT Γ-point phonons, permittivity and Born charges with their ground state (12 atoms, 5×5×5 k-mesh, further k-points of its own for the field's response): 53 s on 16 vCPUs (AMD EPYC).", "pydefect, finite-size charge corrections, 15 runs: 2 to 3 s each on 4 vCPUs, summing to 40 s.", "Its runs, timed or not, include those on the perfect crystal, and the semilocal search for the defect's structures."]}}